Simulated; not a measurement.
{"formula": "Y5Te7", "space_group": "C2/m", "property": "relaxed structure and formation energy", "method": {"name": "r²SCAN+rVV10", "program": "dft"}, "notes": ["A learned potential took the relaxation's first steps, and DFT finished it. No distortion of lower symmetry was looked for, except any that an order of spins or orbitals brings, so the crystal may be unstable against one.", "The values with spin–orbit coupling rest on a further run, with no atom moved. All the others leave it out.", "The hull is built from a list of measured and predicted phases of these elements, in the same method. Most of those were relaxed by a learned potential and then loosely by DFT, which in a few left the potential's cell as it was.", "In our tests the cohesive energies of 22 transition metals missed by 0.4 eV per atom on average, and a compound carries its elements' errors in proportion.", "The states at the Fermi level are averaged over about 0.1 eV.", "A label such as Y1 counts that element's sites, in the structure's order.", "The formation energy is relative to hcp Y (ferromagnetic in r²SCAN+rVV10, unlike the real metal; the moments lower that metal by about 40 meV per Y atom) and trigonal Te.", "Our list of phases has no other structure of this formula, so none was compared."], "values": {"formation_energy_eV_per_atom": -1.65, "energy_above_hull_meV_per_atom": 34, "cohesive_energy_eV_per_atom": 4.92, "band_gap_eV": 0.0, "states_at_fermi_level_per_eV_per_atom": 0.23, "unenhanced_sommerfeld_coefficient_mJ_per_K2_per_mol_of_atoms": 0.53, "density_g_per_cm3": 5.81, "volume_Å3_per_atom": 31.85, "magnetic_order": "none", "formation_energy_with_spin_orbit_eV_per_atom": -1.64, "band_gap_with_spin_orbit_eV": 0.0, "states_at_fermi_level_with_spin_orbit_per_eV_per_atom": 0.23, "dimensions_of_bonding": 3, "is_polar": false, "nearest_neighbours_Å": {"Y–Te": 2.99}, "neighbours": {"Y1 and Y2": "6 Te at 2.99 to 3.14 Å [YTe₆ octahedron, angles 84 to 96°]", "Y3": "7 Te at 3.09 to 3.28 Å", "Te1": "4 Y at 2.99 Å", "Te2": "4 Y (1 at 3.01, 1 at 3.03 and 2 at 3.09 Å)", "Te3": "5 Y (2 at 3.09, 1 at 3.14 and 2 at 3.26 Å)", "Te4": "5 Y (2 at 3.06, 2 at 3.14 and 1 at 3.28 Å)"}, "lowest_mixture_of_other_formulas": [{"formula": "Y3Te4", "space_group": "C2/m", "share_of_atoms": 0.583, "formation_energy_eV_per_atom": -1.682, "structure_is_by_analogy": true}, {"formula": "Y2Te3", "space_group": "Fddd", "share_of_atoms": 0.417, "formation_energy_eV_per_atom": -1.685, "structure_is_from": "the Materials Project"}], "energy_above_that_mixture_meV_per_atom": 34}, "structure": {"cell": {"a": 14.249, "b": 4.223, "c": 13.111, "beta": 104.31}, "sites": [["Y", "2a", 0, 0, 0], ["Y", "4i", 0.1146, 0, 0.4235], ["Y", "4i", 0.2992, 0, 0.1865], ["Te", "2d", 0, 0.5, 0.5], ["Te", "4i", 0.0378, 0, 0.7839], ["Te", "4i", 0.2573, 0, 0.6488], ["Te", "4i", 0.34, 0, 0.9509]], "relaxed_in": "r²SCAN+rVV10", "before_relaxation": {"source": "a calculated one, made by putting other elements into a structure from the Materials Project or the Crystallography Open Database and relaxing it with the learned potential PET-OMat", "space_group": "C2/m", "cell": {"a": 14.336, "b": 4.247, "c": 13.165, "beta": 104.21}, "sites": [["Y", "2a", 0, 0, 0], ["Y", "4i", 0.1149, 0, 0.4233], ["Y", "4i", 0.2983, 0, 0.1867], ["Te", "2d", 0, 0.5, 0.5], ["Te", "4i", 0.0395, 0, 0.784], ["Te", "4i", 0.2575, 0, 0.6486], ["Te", "4i", 0.3396, 0, 0.9522]]}}, "notes_on_the_results": {"notes": ["Through its 6 Te, Y1 shares edges with 8 Y, and corners with 6 Y (Y–Te–Y 126 to 157°). Through its 6 Te, Y2 shares edges with 6 Y, and corners with 9 Y (Y–Te–Y 114 to 180°). Through its 7 Te, Y3 shares faces with 2 Y, edges with 6 Y, and corners with 8 Y.", "The relaxed crystal is itself among the listed phases, one built by analogy with a form of Y₅S₇.", "No lower state came from starting with parallel spins."], "on_the_method": {"known_error": "On compounds with a large volume per atom in our tests, it missed measured formation enthalpies by 0.06 eV per atom and volumes by 1.7% on average. Its competing phases and elements may have used any of our builds. Put on one zero, their energies agreed within 0.13 meV per atom in nine of ten, but about one magnetic run in fifty ended in another state."}}, "run_times": {"relaxation_and_ground_state": ["The learned potential PET-MAD, first guess at the structure, which DFT may not use (12 atoms): 11 s on 4 vCPUs (Intel Xeon).", "r²SCAN+rVV10 single point (12 atoms, 36 k-points, spin-polarised): 6 s on 16 vCPUs (AMD EPYC).", "r²SCAN+rVV10 single point, 4 runs (12 atoms): from 12 s (108 k-points, light settings) to 76 s (108 k-points, spin-polarised, light settings) on 4 vCPUs, summing to 2.7 min.", "r²SCAN+rVV10 relaxation (12 atoms, 120 k-points, 4 steps): 10 s on 16 vCPUs (AMD EPYC).", "r²SCAN+rVV10 single point with band energies (12 atoms, 120 k-points, bands at 183 k-points): 3 s on one H100 GPU.", "r²SCAN+rVV10 single point with density of states (12 atoms, 60 k-points, 480-point k-mesh for the density of states): 33 s on 4 vCPUs (AMD EPYC 9R45).", "r²SCAN+rVV10+SOC single point with density of states (12 atoms, 60 k-points, 480-point k-mesh for the density of states): 45 s on 16 vCPUs (AMD EPYC).", "Together these used 30 vCPU-minutes and 3 s of an H100."]}}